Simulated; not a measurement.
{"formula": "CaMgZn11", "space_group": "C2/m", "property": "electric field gradients and quadrupole couplings", "method": {"name": "r²SCAN", "program": "dft", "known_error": "In our tests on 74 crystals, 83 quadrupole couplings of various elements lay typically 10% from the measured ones, and within 25% four times in five, though small ones can be far off."}, "notes": ["The gradients are for atoms at rest. Vzz is the tensor's principal value of largest size. A coupling is the size of eQVzz/h, for the isotope's tabulated quadrupole moment Q (Stone, IAEA, INDC(NDS)-0833, 2021). A site's number counts its element's sites in the structure's order."], "caution": "Some of these results are doubtful; see the notes after them.", "structure": {"cell": {"a": 5.242, "b": 12.522, "c": 6.808, "beta": 111.91}, "sites": [["Ca", "2a", 0, 0, 0], ["Mg", "2c", 0, 0, 0.5], ["Zn", "2d", 0, 0.5, 0.5], ["Zn", "4e", 0.25, 0.25, 0], ["Zn", "8j", 0.1008, 0.388, 0.2171], ["Zn", "8j", 0.1849, 0.1802, 0.351]], "relaxed_in": "r²SCAN", "starting_structure": "a calculated one from the Alexandria database"}, "values": {"sites": {"Ca": {"Vzz_1e21_V_per_m2": 0.67, "asymmetry": 0.34, "isotope": "43Ca", "quadrupole_coupling_size_MHz": 0.661, "highest_NQR_line_MHz": 0.14}, "Mg": {"Vzz_1e21_V_per_m2": -0.58, "asymmetry": 0.58, "isotope": "25Mg", "quadrupole_coupling_size_MHz": 2.79, "highest_NQR_line_MHz": 0.792}, "Zn1": {"Vzz_1e21_V_per_m2": -1.13, "asymmetry": 0.4, "Vzz_axis": "at 37° to its shortest bond (to Zn)", "isotope": "67Zn", "quadrupole_coupling_size_MHz": 3.33, "highest_NQR_line_MHz": 0.971}, "Zn2": {"Vzz_1e21_V_per_m2": -1.6, "asymmetry": 0.72, "Vzz_axis": "at 22° to its shortest bond (to Zn)", "isotope": "67Zn", "quadrupole_coupling_size_MHz": 4.72, "highest_NQR_line_MHz": 1.31}, "Zn3": {"Vzz_1e21_V_per_m2": 1.72, "asymmetry": 0.72, "Vzz_axis": "at 85° to its shortest bond (to Zn)", "isotope": "67Zn", "quadrupole_coupling_size_MHz": 5.07, "highest_NQR_line_MHz": 1.4}, "Zn4": {"Vzz_1e21_V_per_m2": 3.02, "asymmetry": 0.85, "Vzz_axis": "at 86° to its shortest bond (to Zn)", "isotope": "67Zn", "quadrupole_coupling_size_MHz": 8.92, "highest_NQR_line_MHz": 2.42}}}, "ground_state": {"method": "r²SCAN", "program": "dft", "energy_above_hull_meV_per_atom": 82, "magnetic_order": "none"}, "notes_on_the_results": {"notes": ["At Zn1, a coarser mesh of k-points changes the gradient by 7%.", "At Zn2, a coarser mesh of k-points changes the gradient by 6%.", "At Ca and Mg, a coarser mesh of k-points may change the gradient by up to a quarter, or by 0.04 × 10²¹ V/m² where it is small.", "Where the asymmetry is near 1, Vzz's sign and axis say little."]}, "run_times": {"this_property": ["r²SCAN single point with electric field gradients, 2 runs (13 atoms): 20 s (450 k-points) and 32 s (900 k-points) on 16 vCPUs (AMD EPYC)."]}}